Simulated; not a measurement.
{"formula": "Ba3Cu2O4F2", "space_group": "I4/mmm", "property": "electric field gradients and quadrupole couplings", "method": {"name": "r²SCAN+U (U = 3 eV on Cu)", "program": "dft", "known_error": "In our tests on 74 crystals, none a known magnet or with a U, 83 quadrupole couplings lay typically 10% from the measured ones, but small ones can be far off, and in four salts with nearly degenerate d orbitals Fe's Mössbauer splittings were mostly 1.6 to 3 times too large."}, "notes": ["The gradients are for atoms at rest. Vzz is the tensor's principal value of largest size. A coupling is the size of eQVzz/h, for the isotope's tabulated quadrupole moment Q (Stone, IAEA, INDC(NDS)-0833, 2021). A site's number counts its element's sites in the structure's order.", "The gradients are those of the magnetic state, whose order, uneven filling of the orbitals or slight distortion can give a site a gradient or an asymmetry that the structure's symmetry forbids. Where it makes a site's atoms differ, the largest is given. An NQR line leaves out the hyperfine field of that order, which would split it.", "The remaining notes are on the crystal's structure and ground state.", "In our tests on ten oxides and oxychlorides of divalent Cu, the gap in r²SCAN with a U missed measured ones by 0.4 eV on average, and was from 1.0 too narrow to 0.4 too wide.", "r²SCAN+U can choose the wrong magnetic order, or give one to a crystal that really has none."], "caution": "The crystal's structure or ground state is in some doubt; see the notes after the results.", "structure": {"cell": {"a": 3.957, "c": 22.039}, "sites": [["Ba", "2a", 0, 0, 0], ["Ba", "4e", 0, 0, 0.1704], ["Cu", "4e", 0, 0, 0.4129], ["O", "8g", 0, 0.5, 0.0873], ["F", "4e", 0, 0, 0.2948]], "relaxed_in": "r²SCAN+U (U = 3 eV on Cu)", "starting_structure": "a calculated one from the Alexandria database"}, "values": {"sites": {"Ba1": {"Vzz_1e21_V_per_m2": -21.2, "asymmetry": 0.0, "isotope": "137Ba", "quadrupole_coupling_size_MHz": 121, "highest_NQR_line_MHz": 60.4}, "Ba2": {"Vzz_1e21_V_per_m2": -10.9, "asymmetry": 0.0, "isotope": "137Ba", "quadrupole_coupling_size_MHz": 62.2, "highest_NQR_line_MHz": 31.1}, "Cu": {"Vzz_1e21_V_per_m2": -5.25, "asymmetry": 0.0, "Vzz_axis": "along c", "isotope": "63Cu", "quadrupole_coupling_size_MHz": 27.9, "highest_NQR_line_MHz": 14.0}, "O": {"Vzz_1e21_V_per_m2": 12.3, "asymmetry": 0.46, "isotope": "17O", "quadrupole_coupling_size_MHz": 7.6, "highest_NQR_line_MHz": 2.19}, "F": {"Vzz_1e21_V_per_m2": -0.37, "asymmetry": 0.0}}}, "ground_state": {"method": "r²SCAN+U", "program": "dft", "energy_above_hull_meV_per_atom": 20, "magnetic_order": "antiferromagnetic"}, "notes_on_the_results": {"notes": ["By Löwdin's projections, Cu's d orbitals hold 9.35 electrons, and dxy + dx²−y² − (dxz + dyz)/2 − dz² is −0.51, with z along the axis of Vzz. These counts move charge from anions to cations, so they compare only between sites with like neighbours, and to about 0.03 electron. A positive imbalance makes Vzz more positive, but uneven p orbitals, which aren't counted, often outweigh it.", "The remaining notes are on the crystal's structure and ground state.", "The electrons with a U may settle in several states, and this is the lowest that a search found in this cell."]}, "run_times": {"this_property": ["r²SCAN+U single point with electric field gradients (22 atoms, 128 k-points, spin-polarised): 3.1 min on 16 vCPUs (AMD EPYC).", "r²SCAN+U single point (22 atoms, 128 k-points, spin-polarised): 2.4 min on 16 vCPUs (AMD EPYC).", "Together these used 87 vCPU-minutes."]}}